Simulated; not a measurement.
{"formula": "Ta2Ru3Pt2", "space_group": "C2/m", "property": "plasma frequency and Fermi velocity", "method": {"name": "r²SCAN", "program": "The DFT code and BoltzTraP2 26.3.1", "known_error": "In our tests on 28 metals, its plasma frequencies missed the measured ones by 13% in the median and were mostly too high, most of all in the magnets Fe and FeSn, at 1.7 and 2.6 times the measured."}, "notes": ["BoltzTraP2 interpolated the bands from 1403 irreducible k-points. The sums over the Fermi surface are at 300 K, without spin–orbit coupling. The plasma frequency is Drude's, unscreened. All electrons are taken to have one mean free path λ, which isn't calculated. Correlations that make electrons heavier are left out."], "values": {"plasma_frequency_eV": 3.98, "rms_fermi_velocity_1e5_m_per_s": 3.79, "resistivity_times_mean_free_path_1e-16_ohm_m2": 12.8, "lowest_plasma_frequency_eV": 3.44, "highest_plasma_frequency_eV": 4.4, "resistivity_times_mean_free_path_along_best_axis_1e-16_ohm_m2": 10.9, "resistivity_times_mean_free_path_along_worst_axis_1e-16_ohm_m2": 17.2}, "structure": {"cell": {"a": 8.784, "b": 3.914, "c": 6.213, "beta": 98.64}, "sites": [["Ta", "4i", 0.4217, 0, 0.2671], ["Ru", "2a", 0, 0, 0], ["Ru", "4i", 0.2889, 0, 0.8637], ["Pt", "4i", 0.1425, 0, 0.4263]], "relaxed_in": "r²SCAN", "starting_structure": "a calculated one from the Alexandria database"}, "ground_state": {"method": "r²SCAN", "program": "dft", "energy_above_hull_meV_per_atom": 101, "magnetic_order": "none"}, "notes_on_the_results": {"notes": ["The plasma frequency is 4.40 eV along b, 4.04 at 6° from [101] and 3.44 at 23° from c, with a root mean square of 3.98. On their own k-mesh, these sums have 0.64 states per eV and atom at the Fermi level.", "The resistivity times λ is 10.9 × 10⁻¹⁶ Ω m² along b, 11.9 at 12° from the normal to the bc plane and 17.2 at 12° from c, with a harmonic mean of 12.8."]}, "run_times": {"this_property": ["r²SCAN single point with band energies, 5 runs (7 atoms, 480 k-points): from 8 s (bands at 320 k-points) to 18 s (bands at 1,403 k-points) on 16 vCPUs (AMD EPYC), summing to 63 s.", "BoltzTraP2, band interpolation and Boltzmann transport, 3 runs (7 atoms, 7 bands): from 6 s (216 irreducible k-points) to 14 s (1,403 irreducible k-points) on 4 vCPUs (AMD EPYC), summing to 27 s.", "Together these used 19 vCPU-minutes."]}}